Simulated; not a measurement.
{"material": "amorphous SiO₂/largely crystalline HfO₂ with an oxide layer of 75% C and 25% Ag", "family": "dipole layers between amorphous silica and largely crystalline hafnia", "design": {"dopant": "C", "codopant": "Ag", "share": 25}, "added_cations_1e14_per_cm2": {"Ag": 1.81, "C": 5.44}, "method": "Learned potentials made this structure. NEP89 quenched the two films, and PET-MAD relaxed them, and then, with every mass set to 25 u, melted the middle of the stack at 5000 K, held it at 3200 K for 4.5 ps, cooled it to 1400 K in 9 ps and then to 100 K, and relaxed it. r²SCAN at 500 eV (PAW, Γ point, dipole correction) then relaxed it for up to 12 steps, towards 0.12 eV/Å. Atoms tagged 0 stayed where the potentials put them, and those tagged 2 moved as one body. The undoped stacks' and crystalline oxides' values were calculated beforehand in the DFT code, with the same PAW files. A threshold shift is the vacuum step of a blank, which is the same stack with a layer of HfO₂, less this stack's. In trials with C alone, no chain of bonds joined the silica to the hafnia in 12 of 16 cells. The shift of such a cell is that of two separate faces with the oxide between them, and not of a bonded gate stack. About half of the carbon was free CO₂.", "check_against_measurements": "This method missed its check: for six elements, differences between mean shifts were 0.32 V off, where 0.25 was allowed and predicting no change gives 0.44. That supports a large change's direction, and not its size. The other quantities are unchecked. No measured shift was compared for Ag. No measured shift was compared for C.", "limits": "There is no silicon channel, gate metal or fixed charge, and the layer was put at the interface by hand. The potentials have no explicit long-range electrostatics. PET-MAD's energies favour large dipoles more than r²SCAN's do, so it probably exaggerates differences between layers. The slab's free faces can set its gap. The melt's height is fixed by an assumed volume for each oxide, which the added thickness mostly repeats.", "note": "This is one small glass. Its step scatters from glass to glass by 0.6 to 1.2 V, depending on the layer, so only the mean of many is a prediction. A state's shares are as the DFT code divides it among the atoms, and another division would give other shares.", "zero_of_the_shifts": "The blank only adds HfO₂ to HfO₂, which should shift nothing, yet its vacuum step lies 0.26 ± 0.05 V from that of the stack with no layer, for an unknown cause. So the zero of these shifts is unsure by about that much, and those from the blank were mostly more negative than the measured ones.", "threshold_shift_of_all_cells_V": {"mean": -0.97, "standard_error": 0.121, "cells": 117, "mean_from_the_stack_with_no_layer": -0.696}, "r2SCAN": {"vacuum_step_hafnia_less_silica_eV": 1.995, "slab_gap_eV": 1.954, "highest_filled_state_shares": {"Si": 0.0, "O": 0.66, "Hf": 0.01, "C": 0.01, "Ag": 0.32}, "lowest_empty_state_shares": {"Si": 0.25, "O": 0.65, "Hf": 0.0, "C": 0.01, "Ag": 0.08}, "threshold_shift_V": -3.912, "largest_force_left_eV_per_angstrom": 2.14, "dopants": {"Ag": {"effective_coordination_number": 3.05, "oxygen_bond_angstrom": 2.261, "share_of_its_oxygens_on_Si": 0.14, "share_of_its_oxygens_on_Hf": 0.29}, "C": {"effective_coordination_number": 2.16, "oxygen_bond_angstrom": 1.182, "share_of_its_oxygens_on_Si": 0.0, "share_of_its_oxygens_on_Hf": 0.31}}, "Si_O_Si_bridges": 48, "oxygens_on_one_Si": 0, "O_O_bonds": 0}, "structure_from_the_learned_potentials": {"cell_angstrom": [10.5, 10.5, 30.0], "elements": "Si Si O O Si O Si O O O O O Si O O O Si O O O O Si O O Si O O O O O Si O O O O O O Si O O Si O O O Si O O O O O O Si O Si O O O Si O Si Si O Si Si Si Si Si O Si O Si O O O O Hf O Hf O O Hf O O Hf Hf Hf O Hf Hf O Hf O O O O O O O O Hf Hf O O O Hf Hf O Hf O O O O O Hf O O Hf Hf O O O Hf O O O O O Hf O O O Hf Hf O O O O Hf Hf Hf O O O O O C C O O C O Ag C O O O O O O O O Ag C C O", "tags": "111011001010100101001111001110011000111011100111001000000111101000000110222122221111121121111222212122212212221121122211112111211122212211212121111111111111111111111", "positions_angstrom": [[9.713, 7.35, 11.737], [9.856, 4.403, 11.414], [9.512, 7.524, 10.129], [8.092, 8.083, 7.813], [0.193, 2.782, 9.119], [8.312, 7.728, 12.512], [3.524, 4.917, 7.838], [3.116, 3.634, 6.894], [1.801, 9.596, 10.302], [4.098, 6.416, 5.346], [4.139, 3.33, 11.465], [0.769, 2.7, 5.917], [1.48, 9.435, 11.889], [2.774, 8.664, 6.316], [2.64, 6.227, 7.479], [7.685, 1.402, 9.737], [5.498, 5.743, 5.978], [0.171, 4.147, 10.024], [1.29, 6.825, 5.39], [4.812, 10.078, 5.91], [4.208, 8.561, 10.317], [4.306, 4.79, 10.712], [10.278, 5.841, 12.066], [3.738, 0.673, 10.853], [6.309, 0.128, 6.104], [5.06, 5.32, 7.485], [5.507, 8.063, 12.542], [3.931, 6.17, 11.553], [3.346, 4.687, 9.42], [6.863, 2.955, 7.548], [2.055, 2.389, 6.873], [5.212, 2.094, 9.346], [2.828, 8.638, 12.489], [10.346, 6.828, 7.732], [1.585, 2.335, 8.431], [8.13, 5.674, 8.826], [0.894, 0.44, 12.368], [7.391, 0.712, 11.173], [6.087, 1.482, 11.774], [6.619, 6.899, 5.922], [10.277, 1.49, 11.767], [10.382, 1.572, 10.16], [6.844, 6.985, 10.598], [3.594, 10.123, 8.345], [2.75, 7.057, 6.085], [8.245, 4.586, 11.173], [5.848, 4.73, 10.2], [7.11, 9.622, 11.107], [6.418, 1.572, 5.345], [9.166, 7.465, 5.49], [8.757, 0.894, 12.099], [3.431, 10.082, 6.739], [10.021, 4.987, 5.98], [7.791, 7.989, 6.205], [2.642, 0.963, 6.375], [6.151, 4.342, 5.371], [6.517, 0.387, 7.689], [4.078, 7.814, 11.759], [0.275, 8.436, 12.243], [3.357, 9.892, 9.9], [4.767, 1.928, 10.902], [9.66, 3.036, 7.9], [7.267, 5.468, 10.189], [9.029, 7.041, 8.652], [10.364, 6.546, 6.12], [6.956, 3.012, 5.914], [6.589, 1.735, 8.575], [8.534, 3.008, 5.518], [9.867, 3.431, 6.326], [10.218, 3.053, 12.314], [6.93, 8.13, 11.728], [7.341, 9.453, 5.652], [6.029, 7.375, 24.649], [8.422, 9.124, 22.642], [3.222, 0.374, 24.596], [5.589, 3.901, 19.417], [5.7, 2.125, 22.838], [9.839, 0.371, 23.127], [6.029, 0.375, 24.649], [3.172, 9.125, 22.639], [0.338, 7.389, 19.34], [5.522, 0.229, 17.147], [1.791, 3.871, 20.784], [2.923, 2.134, 20.47], [0.318, 3.886, 19.385], [7.173, 9.124, 24.226], [1.802, 7.382, 20.751], [8.139, 2.115, 20.491], [4.587, 7.374, 23.122], [4.279, 5.59, 19.03], [2.912, 9.145, 20.494], [9.584, 0.374, 20.989], [4.321, 0.431, 20.896], [5.7, 5.624, 22.837], [3.171, 2.126, 22.64], [0.78, 0.371, 24.652], [3.171, 5.628, 22.64], [4.212, 2.285, 18.911], [8.47, 3.875, 24.601], [8.169, 5.629, 20.495], [1.925, 5.622, 24.227], [6.029, 3.876, 24.651], [0.45, 9.123, 22.839], [1.467, 2.136, 18.957], [7.174, 5.624, 24.227], [1.925, 2.122, 24.227], [9.528, 5.624, 19.005], [7.174, 2.123, 24.227], [0.779, 3.872, 24.655], [3.22, 3.874, 24.595], [9.59, 7.369, 20.962], [7.048, 7.344, 20.8], [8.421, 2.125, 22.643], [5.578, 7.35, 19.362], [4.325, 7.348, 20.98], [3.221, 7.375, 24.598], [9.837, 7.372, 23.127], [4.588, 3.875, 23.123], [6.745, 9.052, 19.008], [9.586, 3.886, 20.98], [7.06, 3.884, 20.82], [2.906, 5.626, 20.489], [0.449, 5.622, 22.84], [9.52, 2.126, 19.029], [0.743, 1.011, 16.431], [4.273, 9.078, 19.052], [0.449, 2.123, 22.842], [5.616, 0.305, 19.234], [4.324, 3.858, 20.998], [1.786, 0.399, 20.78], [0.781, 7.372, 24.652], [1.926, 9.121, 24.226], [9.837, 3.872, 23.128], [1.48, 5.611, 18.964], [8.47, 7.375, 24.602], [8.471, 0.373, 24.6], [7.07, 0.357, 20.709], [8.162, 9.102, 20.494], [4.589, 0.376, 23.124], [0.314, 0.378, 19.386], [5.7, 9.125, 22.836], [1.486, 9.157, 18.976], [8.421, 5.626, 22.642], [6.744, 5.609, 18.97], [2.074, 2.899, 16.212], [9.989, 7.158, 16.128], [6.325, 0.492, 16.152], [5.173, 7.506, 16.942], [3.18, 4.475, 14.043], [2.557, 5.418, 14.303], [9.211, 6.874, 15.332], [4.525, 2.52, 16.663], [1.406, 1.958, 16.344], [1.938, 6.365, 14.561], [6.133, 1.549, 15.468], [7.386, 4.205, 16.32], [6.698, 2.166, 18.989], [0.282, 7.446, 16.932], [3.556, 8.812, 15.92], [7.25, 10.154, 15.882], [9.538, 9.14, 19.027], [8.143, 0.277, 14.113], [8.518, 4.025, 16.445], [4.365, 8.19, 16.447], [9.666, 3.855, 16.554]]}, "structure_after_r2SCAN": {"cell_angstrom": [10.5, 10.5, 30.0], "elements": "Si Si O O Si O Si O O O O O Si O O O Si O O O O Si O O Si O O O O O Si O O O O O O Si O O Si O O O Si O O O O O O Si O Si O O O Si O Si Si O Si Si Si Si Si O Si O Si O O O O Hf O Hf O O Hf O O Hf Hf Hf O Hf Hf O Hf O O O O O O O O Hf Hf O O O Hf Hf O Hf O O O O O Hf O O Hf Hf O O O Hf O O O O O Hf O O O Hf Hf O O O O Hf Hf Hf O O O O O C C O O C O Ag C O O O O O O O O Ag C C O", "tags": "111011001010100101001111001110011000111011100111001000000111101000000110222122221111121121111222212122212212221121122211112111211122212211212121111111111111111111111", "positions_angstrom": [[9.705, 7.323, 11.737], [9.854, 4.374, 11.425], [9.51, 7.516, 10.124], [8.092, 8.083, 7.813], [0.19, 2.768, 9.126], [8.304, 7.691, 12.499], [3.524, 4.917, 7.838], [3.116, 3.634, 6.894], [1.792, 9.574, 10.289], [4.098, 6.416, 5.346], [4.126, 3.294, 11.455], [0.769, 2.7, 5.917], [1.47, 9.407, 11.879], [2.774, 8.664, 6.316], [2.64, 6.227, 7.479], [7.68, 1.388, 9.732], [5.498, 5.743, 5.978], [0.172, 4.126, 10.03], [1.29, 6.825, 5.39], [4.812, 10.078, 5.91], [4.18, 8.506, 10.298], [4.315, 4.759, 10.716], [10.265, 5.818, 12.054], [3.747, 0.633, 10.844], [6.309, 0.128, 6.104], [5.06, 5.32, 7.485], [5.5, 8.054, 12.518], [3.951, 6.131, 11.556], [3.36, 4.68, 9.414], [6.863, 2.955, 7.548], [2.055, 2.389, 6.873], [5.205, 2.078, 9.337], [2.811, 8.604, 12.469], [10.346, 6.828, 7.732], [1.585, 2.335, 8.431], [8.13, 5.674, 8.826], [0.892, 0.413, 12.353], [7.389, 0.676, 11.169], [6.086, 1.451, 11.76], [6.619, 6.899, 5.922], [10.264, 1.457, 11.763], [10.381, 1.548, 10.15], [6.836, 6.952, 10.603], [3.594, 10.123, 8.345], [2.75, 7.057, 6.085], [8.246, 4.548, 11.153], [5.853, 4.689, 10.198], [7.109, 9.587, 11.062], [6.418, 1.572, 5.345], [9.166, 7.465, 5.49], [8.752, 0.852, 12.08], [3.431, 10.082, 6.739], [10.021, 4.987, 5.98], [7.791, 7.989, 6.205], [2.642, 0.963, 6.375], [6.151, 4.342, 5.371], [6.517, 0.387, 7.689], [4.071, 7.779, 11.763], [0.265, 8.413, 12.224], [3.352, 9.855, 9.9], [4.767, 1.893, 10.898], [9.66, 3.036, 7.9], [7.266, 5.442, 10.189], [9.029, 7.041, 8.652], [10.364, 6.546, 6.12], [6.956, 3.012, 5.914], [6.589, 1.735, 8.575], [8.534, 3.008, 5.518], [9.867, 3.431, 6.326], [10.209, 3.016, 12.303], [6.925, 8.109, 11.727], [7.341, 9.453, 5.652], [6.434, 6.138, 24.637], [8.826, 7.887, 22.63], [3.626, -0.862, 24.584], [6.01, 2.666, 19.422], [6.105, 0.888, 22.826], [10.243, -0.866, 23.115], [6.433, -0.862, 24.637], [3.577, 7.889, 22.628], [0.752, 6.152, 19.354], [5.911, -0.948, 17.093], [2.201, 2.629, 20.758], [3.314, 0.886, 20.474], [0.738, 2.644, 19.375], [7.578, 7.887, 24.214], [2.207, 6.139, 20.751], [8.553, 0.876, 20.485], [4.992, 6.138, 23.11], [4.69, 4.364, 19.002], [3.327, 7.902, 20.47], [9.976, -0.853, 20.964], [4.726, -0.819, 20.869], [6.105, 4.387, 22.825], [3.576, 0.889, 22.628], [1.184, -0.865, 24.64], [3.576, 4.391, 22.628], [4.628, 1.03, 18.935], [8.874, 2.639, 24.589], [8.588, 4.385, 20.48], [2.33, 4.385, 24.215], [6.433, 2.639, 24.639], [0.854, 7.886, 22.827], [1.892, 0.893, 18.906], [7.579, 4.387, 24.215], [2.329, 0.886, 24.215], [9.931, 4.375, 18.967], [7.578, 0.887, 24.216], [1.184, 2.636, 24.643], [3.625, 2.638, 24.583], [9.99, 6.116, 20.946], [7.454, 6.108, 20.784], [8.826, 0.889, 22.631], [6.001, 6.114, 19.366], [4.73, 6.119, 20.954], [3.626, 6.138, 24.586], [10.242, 6.136, 23.115], [4.993, 2.639, 23.111], [7.164, 7.82, 18.98], [9.995, 2.649, 20.952], [7.465, 2.648, 20.815], [3.321, 4.391, 20.476], [0.854, 4.386, 22.828], [9.92, 0.898, 19.007], [0.755, -0.832, 16.855], [4.686, 7.836, 19.004], [0.853, 0.886, 22.83], [6.032, -0.93, 19.228], [4.726, 2.631, 20.979], [2.184, -0.844, 20.75], [1.186, 6.136, 24.64], [2.33, 7.884, 24.214], [10.242, 2.635, 23.116], [1.898, 4.381, 18.941], [8.875, 6.138, 24.59], [8.875, -0.864, 24.588], [7.462, -0.882, 20.699], [8.572, 7.87, 20.487], [4.993, -0.861, 23.112], [0.721, -0.876, 19.362], [6.104, 7.889, 22.824], [1.906, 7.896, 18.956], [8.826, 4.39, 22.63], [7.159, 4.369, 18.95], [2.254, 0.552, 15.717], [10.193, 5.726, 16.207], [6.591, -0.556, 16.074], [5.685, 6.309, 16.882], [3.994, 3.149, 15.124], [3.219, 3.995, 15.177], [9.446, 5.23, 15.472], [4.626, 1.312, 16.789], [1.528, -0.115, 16.345], [2.458, 4.844, 15.205], [6.191, 0.454, 15.389], [8.338, 2.453, 16.55], [7.111, 0.926, 18.984], [0.47, 6.242, 16.907], [4.127, 7.645, 15.802], [7.657, 9.296, 15.719], [9.95, 7.894, 19.032], [8.222, -0.088, 14.046], [9.481, 2.507, 16.709], [4.905, 7.026, 16.388], [10.655, 2.568, 16.789]]}, "run_times": ["melt and quench of 2 cells with the learned potential PET-MAD, 64 runs (165 atoms): 2,186 to 5,695 s each on 4 vCPUs (AMD EPYC, Intel Xeon).", "r²SCAN relaxation, 126 runs (165 atoms): 220 to 1,682 s each on 16 vCPUs (AMD EPYC, Intel Xeon).", "HSE06 single point, 4 runs (165 atoms): 579 to 944 s each on 16 vCPUs (AMD EPYC, Intel Xeon)."]}